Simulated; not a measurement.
{"formula": "Sr2FeCrO6", "space_group": "P1", "property": "effective masses", "method": {"name": "r²SCAN+U without spin–orbit coupling or phonons, as the bare bands' conductivity masses, averaged over each edge's carriers at 300 K", "program": "The DFT code and BoltzTraP2 26.3.1"}, "notes": ["A carrier's mass is the harmonic mean over directions.", "The distance to the next band is the least at one k-point, among the states within 0.1 eV of the edge.", "The moments are held in their order, which a real crystal may have lost at 300 K. Another order, even of nearly the same energy, can halve or double a heavy mass.", "These masses can depend strongly on the U, and with the same U two codes differed by a quarter in one of our tests. Real carriers in such a crystal may hop as small polarons, which are left out.", "The remaining notes are on the crystal's structure and ground state.", "In our tests on oxides, the gap in r²SCAN with a U missed measured ones by 0.5 eV on average, and was about as often too wide as too narrow.", "r²SCAN+U can choose the wrong magnetic order, or give one to a crystal that really has none.", "With a U, an order of the d orbitals can distort a crystal far more than it really does."], "caution": "Some of these results are doubtful; see the notes after them.", "values": {"electron_mass_mₑ": 2.7, "electron_masses_by_direction_mₑ": {"at 16° from a": 1.4, "at 18° from the normal to the ac plane": 3.7, "at 26° from [01−1]": 9.9}, "electron_density_of_states_mass_mₑ": 6.1, "effective_density_of_conduction_states_at_300_K_per_cm3": 3.8e+20, "distance_to_the_next_conduction_band_of_its_spin_eV": 0.06, "hole_mass_mₑ": 5.4, "hole_masses_by_direction_mₑ": {"at 22° from the normal to the ab plane": 2.9, "at 13° from [1−10]": 6.2, "at 4° from [11−1]": 17}, "hole_density_of_states_mass_mₑ": 5.6, "effective_density_of_valence_states_at_300_K_per_cm3": 3.3e+20, "distance_to_the_next_valence_band_of_its_spin_eV": 0.27}, "structure": {"cell": {"a": 5.433, "b": 5.433, "c": 5.442, "alpha": 118.97, "beta": 118.97, "gamma": 91.7}, "sites": [["Sr", "1a", 0, 0, 0], ["Sr", "1a", 0.4989, 0.5003, 0.9994], ["Fe", "1a", 0.7516, 0.2527, 0.5066], ["Cr", "1a", 0.2552, 0.7546, 0.5091], ["O", "1a", 0.0084, 0.0005, 0.4976], ["O", "1a", 0.0123, 0.5223, 0.5046], ["O", "1a", 0.4595, 0.957, 0.4461], ["O", "1a", 0.4882, 0.501, 0.4922], ["O", "1a", 0.5014, 0.9999, 0.9755], ["O", "1a", 0.9798, 0.4833, 0.9935]], "relaxed_in": "r²SCAN+U (U = 2.5 eV on Fe and 1 eV on Cr)", "starting_structure": "a calculated one from the Alexandria database"}, "ground_state": {"method": "r²SCAN+U", "program": "dft", "energy_above_hull_meV_per_atom": 70, "magnetic_order": "antiferromagnetic"}, "notes_on_the_results": {"notes": ["The gap of these bands, 0.49 eV, is well under HSE06's, 1.54, but HSE06 can overstate the gaps of such compounds, so either may be the nearer.", "The real crystal may be a metal, without these band edges.", "The magnetic cell is twice as large as the crystal's primitive cell. That folds the bands, so the next band can be the same one, brought from another wavevector.", "The remaining notes are on the crystal's structure and ground state.", "The crystal's structure is within 0.1 Å of space group Cm.", "The crystal's relaxation began in space group I4/mmm with 10 atoms in the primitive cell, and didn't keep that symmetry."], "on_the_method": {"known_error": "We have no test on magnets or on bands as narrow as its holes', whose masses depend strongly on the functional and the U, and whose real carriers often hop as small polarons."}}, "run_times": {"this_property": ["r²SCAN+U single point with band energies, 5 runs (20 atoms, 192 k-points, spin-polarised): from 53 s (bands at 132 k-points) to 1.8 min (bands at 320 k-points) on 16 vCPUs (AMD EPYC), summing to 7.5 min.", "BoltzTraP2, band interpolation and Boltzmann transport (20 atoms, 12 bands, 656 irreducible k-points): 12 s on 4 vCPUs (Intel Xeon).", "Together these used 2.0 vCPU-hours."]}}